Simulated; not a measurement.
{"material": "amorphous SiO₂/largely crystalline HfO₂ with an oxide layer of 75% Dy and 25% Ta", "family": "dipole layers between amorphous silica and largely crystalline hafnia", "design": {"dopant": "Dy", "codopant": "Ta", "share": 25}, "added_cations_1e14_per_cm2": {"Dy": 5.44, "Ta": 1.81}, "method": "Learned potentials made this structure. NEP89 quenched the two films, and PET-MAD relaxed them, and then, with every mass set to 25 u, melted the middle of the stack at 5000 K, held it at 3200 K for 4.5 ps, cooled it to 1400 K in 9 ps and then to 100 K, and relaxed it. r²SCAN in our DFT code at 500 eV (PAW, Γ point, dipole correction) then relaxed it for up to 12 steps, towards 0.12 eV/Å. Atoms tagged 0 stayed where the potentials put them, and those tagged 2 moved as one body. The undoped stacks' and crystalline oxides' values were calculated beforehand in our DFT code, with the same PAW files. A threshold shift is the vacuum step of a blank, which is the same stack with a layer of HfO₂, less this stack's. The learned potential is poor for open 4f shells, so it melted Y in place of Dy, and only the DFT relaxation tells the two apart. There Dy is trivalent, with its 4f electrons held in the core, so their levels are left out of the gap.", "check_against_measurements": "This method missed its check: for six elements, differences between mean shifts were 0.32 V off, where 0.25 was allowed and predicting no change gives 0.44. That supports a large change's direction, and not its size. The other quantities are unchecked. Measured with Dy alone, in other stacks: about −0.25 V from a 1 nm cap, of which an unknown share reached the interface (Van Elshocht et al., Journal of Vacuum Science and Technology B 27, 209, 2009).", "limits": "There is no silicon channel, gate metal or fixed charge, and the layer was put at the interface by hand. The potentials have no explicit long-range electrostatics. PET-MAD's energies favour large dipoles more than r²SCAN's do, so it probably exaggerates differences between layers. The slab's free faces can set its gap. The melt's height is fixed by an assumed volume for each oxide, which the added thickness mostly repeats.", "note": "This is one small glass. Its step scatters from glass to glass by 0.6 to 1.2 V, depending on the layer, so only the mean of many is a prediction. A state's shares are as our DFT code divides it among the atoms, and another division would give other shares.", "caution": "Some of these results are doubtful; see the notes after them.", "zero_of_the_shifts": "The blank only adds HfO₂ to HfO₂, which should shift nothing, yet its vacuum step lies 0.26 ± 0.05 V from that of the stack with no layer, for an unknown cause. So the zero of these shifts is unsure by about that much, and those from the blank were mostly more negative than the measured ones.", "threshold_shift_of_all_cells_V": {"mean": -0.302, "standard_error": 0.072, "cells": 127, "mean_from_the_stack_with_no_layer": -0.039}, "r2SCAN": {"vacuum_step_hafnia_less_silica_eV": -1.544, "slab_gap_eV": 3.986, "highest_filled_state_shares": {"O": 0.95, "Si": 0.01, "Hf": 0.01, "Dy": 0.02, "Ta": 0.0}, "lowest_empty_state_shares": {"O": 0.41, "Si": 0.0, "Hf": 0.57, "Dy": 0.01, "Ta": 0.01}, "threshold_shift_V": 0.179, "largest_force_left_eV_per_angstrom": 2.174, "dopants": {"Dy": {"effective_coordination_number": 5.29, "oxygen_bond_angstrom": 2.265, "share_of_its_oxygens_on_Si": 0.2, "share_of_its_oxygens_on_Hf": 0.72}, "Ta": {"effective_coordination_number": 4.4, "oxygen_bond_angstrom": 1.916, "share_of_its_oxygens_on_Si": 0.22, "share_of_its_oxygens_on_Hf": 0.33}}, "Si_O_Si_bridges": 44, "oxygens_on_one_Si": 8, "O_O_bonds": 0}, "structure_from_the_learned_potentials": {"cell_angstrom": [10.5, 10.5, 29.0], "elements": "O O O O O Si Si O Si Si Si Si O O O O O O Si O O O Si O Si Si O Si Si O O O O O O Si O O O O Si O O O O Si Si Si O O O Si Si Si O O O O O O O Si O O O Si O O Si Si O O Hf O O O Hf Hf O O O O Hf O O Hf O O Hf O Hf O O O Hf O O O O O Hf Hf O O O O O O O Hf O O O O O O O Hf Hf Hf Hf O O O O O Hf O O Hf Hf O O Hf Hf O O Hf Hf O Hf Hf O O Dy O O O O Dy Dy Dy Ta Dy O Dy O O O O O O O Ta O O", "tags": "0001110111010010110000111011001110100011000101001010110000100111100011111221121121211121112222111222211222222112111211222111222222121121121112211111111111111111111111", "positions_angstrom": [[0.65, 7.372, 8.459], [7.923, 1.244, 8.688], [8.606, 9.774, 5.675], [10.099, 4.366, 15.267], [1.425, 10.103, 12.753], [7.617, 6.996, 9.877], [7.054, 9.508, 6.118], [6.415, 7.698, 10.738], [7.896, 2.839, 9.025], [6.257, 8.529, 12.175], [3.577, 5.791, 7.05], [2.0, 8.815, 13.582], [9.646, 9.429, 7.983], [1.666, 3.479, 5.123], [8.917, 7.91, 9.912], [0.365, 2.667, 7.221], [9.295, 4.347, 12.689], [1.995, 5.345, 10.948], [6.63, 6.561, 6.853], [2.725, 1.775, 6.744], [2.504, 6.864, 6.451], [7.392, 6.573, 8.298], [2.054, 1.488, 9.952], [0.84, 1.488, 11.003], [5.609, 3.357, 10.938], [6.426, 0.661, 8.425], [5.627, 0.351, 9.738], [8.264, 4.308, 11.448], [10.016, 9.482, 6.414], [9.395, 3.806, 5.35], [8.796, 3.248, 10.311], [8.091, 5.692, 10.687], [1.856, 7.595, 12.501], [0.58, 0.2, 6.232], [5.105, 1.988, 11.699], [1.262, 1.297, 7.234], [8.175, 3.65, 7.663], [7.003, 2.709, 5.424], [6.354, 3.113, 9.518], [4.403, 4.361, 10.548], [0.353, 3.848, 6.074], [1.536, 0.612, 8.663], [5.041, 6.431, 7.142], [3.226, 0.605, 10.62], [3.737, 4.37, 6.304], [2.194, 6.015, 12.427], [5.783, 1.675, 5.733], [3.136, 2.977, 5.739], [7.651, 9.16, 12.655], [4.432, 2.27, 5.006], [5.128, 9.716, 11.952], [7.929, 3.869, 6.077], [2.931, 4.563, 9.866], [0.339, 0.091, 11.662], [6.676, 9.743, 7.69], [6.801, 7.912, 5.948], [5.627, 1.62, 7.368], [6.175, 0.134, 5.291], [3.7, 5.818, 12.878], [0.434, 5.36, 6.691], [0.163, 8.031, 5.998], [10.203, 8.543, 9.219], [0.234, 9.473, 10.471], [6.752, 3.916, 11.955], [4.027, 7.266, 15.943], [0.928, 6.899, 6.904], [2.892, 5.455, 8.481], [7.207, 5.324, 5.966], [4.765, 0.502, 11.068], [10.015, 5.229, 13.878], [2.42, 3.029, 9.579], [1.117, 5.304, 13.486], [10.221, 2.471, 18.802], [1.485, 0.06, 21.981], [10.229, 8.165, 23.991], [6.833, 6.463, 20.315], [6.729, 7.887, 18.248], [3.232, 1.476, 22.465], [9.578, 0.667, 12.568], [10.25, 1.19, 20.365], [6.733, 0.107, 23.936], [1.078, 8.646, 14.889], [10.23, 6.725, 22.468], [5.181, 6.467, 18.298], [6.622, 3.968, 19.826], [8.45, 5.127, 19.818], [4.98, 7.84, 22.177], [10.213, 9.115, 20.218], [1.462, 10.213, 19.888], [6.283, 4.847, 14.88], [4.981, 9.313, 23.566], [8.492, 5.311, 21.982], [3.231, 0.107, 23.937], [8.478, 7.837, 22.18], [3.098, 2.248, 18.45], [3.097, 1.191, 20.279], [3.177, 9.747, 16.677], [6.727, 8.166, 23.994], [4.981, 2.591, 22.174], [6.733, 5.356, 23.936], [4.981, 4.062, 23.565], [1.569, 5.091, 19.746], [9.209, 10.202, 15.335], [10.234, 5.356, 23.941], [3.231, 5.358, 23.939], [3.232, 8.167, 23.992], [8.492, 0.06, 21.982], [1.484, 5.31, 21.982], [10.233, 0.105, 23.939], [10.151, 7.68, 18.723], [8.627, 3.675, 18.208], [8.482, 2.588, 22.179], [3.209, 6.381, 20.297], [1.308, 1.077, 18.306], [6.698, 9.156, 19.943], [1.481, 7.838, 22.181], [1.315, 6.38, 18.27], [4.958, 10.297, 19.795], [3.23, 6.727, 22.466], [6.729, 6.727, 22.468], [1.482, 9.312, 23.567], [8.486, 6.348, 18.159], [6.292, 3.176, 16.96], [1.333, 3.606, 18.045], [4.986, 0.064, 21.981], [10.233, 2.915, 23.989], [8.482, 9.311, 23.567], [6.73, 2.917, 23.99], [1.484, 2.588, 22.177], [1.484, 4.061, 23.566], [8.463, 10.238, 19.886], [3.234, 2.916, 23.991], [3.208, 9.188, 19.834], [5.018, 5.333, 19.888], [6.73, 1.478, 22.466], [10.167, 6.434, 20.314], [5.133, 9.154, 18.016], [8.485, 4.062, 23.566], [6.88, 2.365, 18.651], [6.79, 1.144, 20.352], [4.756, 6.044, 14.535], [10.233, 1.475, 22.465], [4.982, 5.312, 21.98], [10.295, 3.958, 20.123], [1.125, 10.25, 16.292], [3.461, 4.001, 19.412], [5.426, 0.399, 15.249], [9.114, 6.491, 14.258], [8.066, 2.42, 14.854], [7.983, 4.384, 16.071], [8.061, 8.347, 14.556], [3.204, 7.761, 18.054], [9.405, 1.253, 14.377], [5.118, 2.673, 15.294], [3.204, 2.217, 16.468], [1.726, 3.72, 15.737], [3.646, 4.381, 15.101], [5.866, 7.608, 13.505], [8.565, 1.171, 18.403], [4.999, 1.416, 18.522], [6.569, 8.26, 16.177], [1.097, 8.966, 18.108], [0.545, 1.743, 15.17], [4.677, 9.264, 15.664], [3.521, 9.154, 14.087], [8.582, 8.905, 18.251]]}, "structure_after_r2SCAN": {"cell_angstrom": [10.5, 10.5, 29.0], "elements": "O O O O O Si Si O Si Si Si Si O O O O O O Si O O O Si O Si Si O Si Si O O O O O O Si O O O O Si O O O O Si Si Si O O O Si Si Si O O O O O O O Si O O O Si O O Si Si O O Hf O O O Hf Hf O O O O Hf O O Hf O O Hf O Hf O O O Hf O O O O O Hf Hf O O O O O O O Hf O O O O O O O Hf Hf Hf Hf O O O O O Hf O O Hf Hf O O Hf Hf O O Hf Hf O Hf Hf O O Dy O O O O Dy Dy Dy Ta Dy O Dy O O O O O O O Ta O O", "tags": "0001110111010010110000111011001110100011000101001010110000100111100011111221121121211121112222111222211222222112111211222111222222121121121112211111111111111111111111", "positions_angstrom": [[0.65, 7.372, 8.459], [7.923, 1.244, 8.688], [8.606, 9.774, 5.675], [10.059, 4.008, 15.036], [1.261, 9.954, 12.756], [7.58, 7.022, 9.855], [7.054, 9.508, 6.118], [6.344, 7.756, 10.607], [7.882, 2.832, 9.002], [6.161, 8.453, 12.101], [3.577, 5.791, 7.05], [1.901, 8.555, 13.326], [9.646, 9.429, 7.983], [1.666, 3.479, 5.123], [8.91, 7.9, 9.912], [0.365, 2.667, 7.221], [9.275, 4.316, 12.577], [1.927, 5.143, 10.893], [6.63, 6.561, 6.853], [2.725, 1.775, 6.744], [2.504, 6.864, 6.451], [7.392, 6.573, 8.298], [2.056, 1.448, 9.953], [0.87, 1.449, 11.041], [5.586, 3.319, 10.91], [6.426, 0.661, 8.425], [5.642, 0.348, 9.75], [8.224, 4.31, 11.38], [10.016, 9.482, 6.414], [9.395, 3.806, 5.35], [8.8, 3.288, 10.244], [7.99, 5.73, 10.71], [2.031, 7.495, 12.099], [0.58, 0.2, 6.232], [5.059, 1.965, 11.714], [1.262, 1.297, 7.234], [8.175, 3.65, 7.663], [7.003, 2.709, 5.424], [6.332, 3.056, 9.494], [4.402, 4.33, 10.492], [0.353, 3.848, 6.074], [1.536, 0.612, 8.663], [5.041, 6.431, 7.142], [3.216, 0.55, 10.615], [3.737, 4.37, 6.304], [2.169, 5.883, 12.316], [5.783, 1.675, 5.733], [3.136, 2.977, 5.739], [7.564, 9.003, 12.647], [4.432, 2.27, 5.006], [5.067, 9.691, 11.964], [7.929, 3.869, 6.077], [2.93, 4.49, 9.809], [0.285, 0.038, 11.605], [6.676, 9.743, 7.69], [6.801, 7.912, 5.948], [5.627, 1.62, 7.368], [6.175, 0.134, 5.291], [3.64, 5.594, 12.84], [0.434, 5.36, 6.691], [0.163, 8.031, 5.998], [10.192, 8.517, 9.198], [0.266, 9.448, 10.409], [6.744, 3.855, 11.901], [3.57, 7.006, 15.668], [0.928, 6.899, 6.904], [2.892, 5.455, 8.481], [7.207, 5.324, 5.966], [4.752, 0.469, 11.06], [9.97, 5.088, 13.826], [2.461, 2.952, 9.514], [1.026, 5.348, 13.392], [10.028, 1.538, 18.284], [1.309, -0.924, 21.411], [10.053, 7.181, 23.421], [6.646, 5.518, 19.732], [6.524, 6.894, 17.888], [3.056, 0.492, 21.894], [9.461, 0.553, 12.402], [10.033, 0.221, 19.816], [6.558, -0.877, 23.366], [0.89, 8.018, 14.452], [10.054, 5.741, 21.898], [4.96, 5.485, 17.773], [6.532, 2.976, 19.43], [8.307, 4.171, 19.302], [4.805, 6.856, 21.607], [10.048, 8.161, 19.6], [1.309, 9.269, 19.328], [6.185, 4.449, 14.616], [4.806, 8.329, 22.996], [8.316, 4.327, 21.412], [3.055, -0.877, 23.367], [8.302, 6.853, 21.61], [2.96, 1.186, 17.72], [2.953, 0.219, 19.698], [3.115, 9.866, 16.737], [6.552, 7.182, 23.424], [4.805, 1.607, 21.604], [6.557, 4.372, 23.366], [4.806, 3.078, 22.995], [1.407, 4.066, 19.203], [9.121, 9.73, 15.14], [10.058, 4.372, 23.371], [3.056, 4.374, 23.369], [3.056, 7.183, 23.422], [8.316, -0.924, 21.412], [1.308, 4.326, 21.412], [10.058, -0.879, 23.369], [10.001, 6.763, 18.115], [8.486, 2.791, 17.699], [8.306, 1.604, 21.609], [3.046, 5.367, 19.709], [1.051, 0.198, 17.818], [6.524, 8.238, 19.45], [1.305, 6.854, 21.611], [1.148, 5.354, 17.696], [4.759, 9.451, 19.3], [3.054, 5.743, 21.896], [6.553, 5.743, 21.898], [1.306, 8.328, 22.997], [8.249, 5.422, 17.621], [5.992, 2.776, 16.74], [1.181, 2.667, 17.624], [4.81, -0.92, 21.411], [10.057, 1.932, 23.418], [8.306, 8.327, 22.996], [6.554, 1.933, 23.42], [1.308, 1.604, 21.607], [1.308, 3.078, 22.996], [8.282, 9.316, 19.306], [3.058, 1.932, 23.421], [3.018, 8.216, 19.447], [4.861, 4.226, 19.297], [6.555, 0.494, 21.896], [9.994, 5.503, 19.714], [4.877, 8.245, 17.632], [8.309, 3.078, 22.996], [6.72, 1.495, 18.072], [6.636, 0.22, 19.791], [4.721, 5.816, 14.474], [10.057, 0.491, 21.895], [4.807, 4.328, 21.41], [10.113, 2.997, 19.643], [1.025, 9.622, 15.818], [3.329, 2.947, 18.841], [5.596, -0.215, 15.274], [8.952, 6.186, 14.4], [7.819, 1.991, 14.711], [7.9, 4.022, 15.811], [7.797, 8.012, 14.517], [3.023, 6.703, 17.83], [9.19, 0.847, 14.263], [5.1, 2.419, 14.885], [3.135, 1.758, 15.826], [1.66, 3.396, 15.524], [3.611, 4.159, 15.022], [5.697, 7.422, 13.287], [8.379, 0.262, 17.839], [4.907, 0.571, 18.012], [6.197, 7.256, 15.853], [1.018, 8.032, 17.525], [0.288, 1.331, 15.097], [4.438, 8.912, 15.699], [3.254, 9.109, 14.116], [8.376, 7.955, 17.671]]}, "notes_on_the_results": {"known_limit": "Where our DFT code holds a lanthanide's 4f shell in the core, it uses pslibrary's PAW files with an added f projector. That projector was set by agreement with VASP, so a repeat in VASP isn't wholly independent. "}, "run_times": ["melt and quench of 2 cells with the learned potential PET-MAD, 64 runs (166 atoms): 2,088 to 6,981 s each on 4 vCPUs (AMD EPYC, Intel Xeon).", "r²SCAN relaxation in our DFT code, 127 runs (166 atoms): 126 to 1,321 s each on 16 vCPUs (AMD EPYC, Intel Xeon).", "HSE06 single point in our DFT code, 4 runs (166 atoms): 553 to 970 s each on 16 vCPUs (AMD EPYC, Intel Xeon)."]}